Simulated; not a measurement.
{"material": "amorphous SiO₂/largely crystalline HfO₂ with an oxide layer of 75% Ba and 25% Sr", "family": "dipole layers between amorphous silica and largely crystalline hafnia", "design": {"dopant": "Sr", "codopant": "Ba", "share": 75}, "added_cations_1e14_per_cm2": {"Ba": 5.44, "Sr": 1.81}, "method": "Learned potentials made this structure. NEP89 quenched the two films, and PET-MAD relaxed them, and then, with every mass set to 25 u, melted the middle of the stack at 5000 K, held it at 3200 K for 4.5 ps, cooled it to 1400 K in 9 ps and then to 100 K, and relaxed it. r²SCAN at 500 eV (PAW, Γ point, dipole correction) then relaxed it for up to 12 steps, towards 0.12 eV/Å. Atoms tagged 0 stayed where the potentials put them, and those tagged 2 moved as one body. The undoped stacks' and crystalline oxides' values were calculated beforehand in the DFT code, with the same PAW files. A threshold shift is the vacuum step of a blank, which is the same stack with a layer of HfO₂, less this stack's.", "check_against_measurements": "This method missed its check: for six elements, differences between mean shifts were 0.32 V off, where 0.25 was allowed and predicting no change gives 0.44. That supports a large change's direction, and not its size. The other quantities are unchecked. No measured shift was compared for Ba. Measured with Sr alone, in other stacks: the most negative of five caps of unknown dose (Kirsch et al., Applied Physics Letters, 2008), whose shifts were 0.25 to 0.6 V in size (Sivasubramani et al., VLSI Symposium 2007).", "limits": "There is no silicon channel, gate metal or fixed charge, and the layer was put at the interface by hand. The potentials have no explicit long-range electrostatics. PET-MAD's energies favour large dipoles more than r²SCAN's do, so it probably exaggerates differences between layers. The slab's free faces can set its gap. The melt's height is fixed by an assumed volume for each oxide, which the added thickness mostly repeats.", "note": "This is one small glass. Its step scatters from glass to glass by 0.6 to 1.2 V, depending on the layer, so only the mean of many is a prediction. A state's shares are as the DFT code divides it among the atoms, and another division would give other shares.", "zero_of_the_shifts": "The blank only adds HfO₂ to HfO₂, which should shift nothing, yet its vacuum step lies 0.26 ± 0.05 V from that of the stack with no layer, for an unknown cause. So the zero of these shifts is unsure by about that much, and those from the blank were mostly more negative than the measured ones.", "threshold_shift_of_all_cells_V": {"mean": -1.369, "standard_error": 0.078, "cells": 128, "mean_from_the_stack_with_no_layer": -1.104}, "r2SCAN": {"vacuum_step_hafnia_less_silica_eV": 0.103, "slab_gap_eV": 3.851, "highest_filled_state_shares": {"Si": 0.0, "O": 0.94, "Hf": 0.06, "Ba": 0.0, "Sr": 0.0}, "lowest_empty_state_shares": {"Si": 0.18, "O": 0.67, "Hf": 0.01, "Ba": 0.07, "Sr": 0.07}, "threshold_shift_V": -0.955, "largest_force_left_eV_per_angstrom": 0.083, "dopants": {"Ba": {"effective_coordination_number": 5.58, "oxygen_bond_angstrom": 2.72, "share_of_its_oxygens_on_Si": 0.62, "share_of_its_oxygens_on_Hf": 0.46}, "Sr": {"effective_coordination_number": 5.0, "oxygen_bond_angstrom": 2.504, "share_of_its_oxygens_on_Si": 0.82, "share_of_its_oxygens_on_Hf": 0.18}}, "Si_O_Si_bridges": 43, "oxygens_on_one_Si": 10, "O_O_bonds": 0}, "structure_from_the_learned_potentials": {"cell_angstrom": [10.5, 10.5, 30.0], "elements": "Si O Si O O O O O O Si O O O O Si Si O Si O Si O O O O Si O Si Si O O Si O O Si Si Si O O O Si O Si O O O Si Si Si Si O O O O O O O O O O O Si Si O O Si O O Si O O O O O O O Hf Hf O O Hf O O O Hf O O Hf O Hf O O Hf O Hf O O Hf Hf O O Hf O O Hf O O O O Hf Hf Hf O O O O O Hf O Hf O O O O O O O O Hf Hf O O O Hf Hf Hf O O O O O O Hf Hf O Ba O Sr O O Ba Ba O O Ba Ba O Sr O O Ba", "tags": "0001010000110101000111100111100111110110010100100001100100011101111000111121211111212121212121111122121121212222111221222221121112212212122212221111111111111111", "positions_angstrom": [[9.522, 5.212, 6.636], [1.116, 10.161, 7.846], [8.882, 2.516, 6.629], [1.641, 9.892, 12.122], [2.77, 6.05, 5.803], [7.191, 0.769, 13.212], [8.828, 3.955, 5.852], [6.67, 3.954, 9.202], [2.35, 8.626, 5.921], [1.227, 9.735, 6.257], [0.186, 7.869, 12.681], [8.859, 4.239, 10.476], [7.623, 1.512, 6.362], [4.522, 8.407, 10.228], [9.323, 7.994, 6.576], [3.364, 4.545, 9.386], [2.025, 3.406, 5.541], [4.542, 7.228, 9.086], [2.175, 1.933, 7.592], [1.495, 8.244, 11.899], [9.471, 9.126, 10.14], [0.135, 1.052, 9.448], [2.689, 0.694, 9.929], [5.944, 7.46, 8.268], [6.15, 8.318, 6.888], [2.866, 7.538, 12.461], [9.227, 6.672, 14.039], [10.381, 7.826, 9.658], [6.437, 10.044, 10.935], [8.635, 5.38, 8.004], [1.447, 2.0, 6.134], [8.091, 7.84, 13.846], [6.194, 2.176, 11.124], [4.994, 9.473, 11.362], [9.922, 5.067, 11.409], [2.532, 0.604, 11.554], [1.71, 0.561, 5.414], [4.268, 3.195, 9.756], [5.076, 6.013, 12.915], [3.375, 7.465, 6.372], [9.518, 6.581, 5.793], [7.131, 0.904, 11.652], [7.717, 8.217, 6.468], [4.504, 5.753, 9.677], [3.365, 7.484, 7.997], [2.111, 4.739, 6.517], [1.118, 2.962, 13.25], [8.258, 4.146, 8.979], [6.875, 0.624, 7.528], [3.033, 4.495, 7.813], [9.944, 7.774, 8.082], [4.078, 0.195, 11.881], [0.338, 3.994, 12.19], [5.924, 9.937, 6.98], [8.842, 2.826, 8.227], [1.385, 8.093, 10.241], [4.935, 7.755, 5.916], [0.576, 4.932, 7.016], [10.242, 9.147, 5.887], [10.022, 6.384, 10.352], [9.226, 0.186, 9.612], [5.785, 2.671, 9.628], [5.98, 1.523, 8.52], [9.101, 5.792, 12.607], [4.285, 7.358, 13.279], [2.074, 1.988, 12.194], [5.294, 8.579, 12.687], [1.67, 0.915, 8.744], [10.326, 1.927, 6.257], [8.086, 10.448, 8.373], [2.268, 4.665, 10.478], [2.289, 3.737, 14.036], [1.32, 0.719, 20.877], [1.31, 9.555, 16.822], [1.379, 4.599, 24.582], [5.172, 10.296, 18.952], [8.384, 6.044, 23.052], [8.471, 1.036, 20.975], [1.307, 6.333, 20.984], [10.259, 7.507, 20.299], [0.101, 1.449, 18.478], [8.527, 0.987, 10.832], [6.627, 2.209, 22.576], [10.301, 2.156, 20.388], [1.372, 2.156, 24.519], [3.145, 0.505, 18.836], [3.128, 3.452, 24.158], [8.607, 5.464, 15.008], [6.629, 3.458, 24.162], [3.239, 6.367, 18.768], [4.882, 9.85, 24.578], [2.976, 1.982, 20.407], [10.126, 7.451, 22.561], [3.024, 7.347, 20.442], [8.74, 3.413, 20.065], [9.834, 6.229, 18.858], [9.628, 5.977, 16.747], [1.112, 10.184, 18.616], [6.632, 10.178, 22.765], [8.385, 9.856, 24.576], [8.023, 9.35, 17.841], [3.132, 4.922, 22.766], [4.56, 8.712, 20.161], [6.326, 7.595, 20.48], [10.129, 10.178, 22.755], [6.319, 4.006, 19.822], [3.127, 2.201, 22.57], [1.552, 8.546, 19.78], [4.882, 0.793, 23.056], [10.132, 8.705, 24.144], [1.38, 0.79, 23.044], [10.121, 2.205, 22.565], [1.405, 3.25, 20.452], [3.721, 3.276, 19.135], [8.288, 7.648, 16.975], [8.38, 2.163, 24.528], [4.882, 6.041, 23.055], [8.28, 6.585, 20.865], [3.134, 8.704, 24.148], [6.642, 7.457, 22.57], [3.136, 7.45, 22.566], [3.134, 10.174, 22.758], [4.876, 4.602, 24.586], [4.563, 4.769, 16.961], [9.728, 9.145, 19.075], [1.382, 7.408, 24.514], [4.978, 1.146, 20.844], [4.698, 4.97, 18.892], [8.03, 5.114, 19.327], [8.392, 7.413, 24.527], [6.631, 4.929, 22.773], [6.59, 1.22, 18.692], [8.38, 0.797, 23.05], [1.381, 6.036, 23.048], [6.885, 2.146, 20.395], [4.875, 2.159, 24.532], [10.418, 7.107, 15.109], [4.887, 7.409, 24.525], [8.381, 4.607, 24.583], [10.131, 4.923, 22.762], [4.79, 6.193, 20.951], [6.637, 8.706, 24.154], [10.128, 3.453, 24.154], [1.383, 9.85, 24.569], [6.284, 6.182, 15.872], [0.19, 2.058, 14.184], [3.848, 4.052, 12.292], [4.239, 7.682, 14.838], [6.401, 6.402, 18.858], [10.332, 9.822, 14.525], [2.351, 7.137, 16.459], [8.191, 4.662, 17.419], [5.885, 9.466, 17.281], [7.299, 7.181, 11.441], [2.501, 3.158, 16.689], [8.444, 10.485, 16.279], [6.533, 9.63, 14.834], [6.983, 9.254, 19.673], [0.699, 4.83, 16.73], [9.112, 2.475, 16.328]]}, "structure_after_r2SCAN": {"cell_angstrom": [10.5, 10.5, 30.0], "elements": "Si O Si O O O O O O Si O O O O Si Si O Si O Si O O O O Si O Si Si O O Si O O Si Si Si O O O Si O Si O O O Si Si Si Si O O O O O O O O O O O Si Si O O Si O O Si O O O O O O O Hf Hf O O Hf O O O Hf O O Hf O Hf O O Hf O Hf O O Hf Hf O O Hf O O Hf O O O O Hf Hf Hf O O O O O Hf O Hf O O O O O O O O Hf Hf O O O Hf Hf Hf O O O O O O Hf Hf O Ba O Sr O O Ba Ba O O Ba Ba O Sr O O Ba", "tags": "0001010000110101000111100111100111110110010100100001100100011101111000111121211111212121212121111122121121212222111221222221121112212212122212221111111111111111", "positions_angstrom": [[9.522, 5.212, 6.636], [1.116, 10.161, 7.846], [8.882, 2.516, 6.629], [1.549, 9.964, 12.066], [2.77, 6.05, 5.803], [7.14, 0.744, 13.22], [8.828, 3.955, 5.852], [6.67, 3.954, 9.202], [2.35, 8.626, 5.921], [1.227, 9.735, 6.257], [0.182, 7.884, 12.641], [8.87, 4.225, 10.455], [7.623, 1.512, 6.362], [4.503, 8.448, 10.173], [9.323, 7.994, 6.576], [3.366, 4.546, 9.39], [2.025, 3.406, 5.541], [4.542, 7.228, 9.086], [2.175, 1.933, 7.592], [1.445, 8.318, 11.838], [9.402, 9.118, 10.139], [0.123, 1.032, 9.449], [2.685, 0.753, 9.935], [5.944, 7.46, 8.268], [6.15, 8.318, 6.888], [2.836, 7.609, 12.289], [8.751, 6.509, 14.046], [10.34, 7.836, 9.664], [6.372, 10.079, 10.918], [8.635, 5.38, 8.004], [1.447, 2.0, 6.134], [7.817, 7.801, 13.733], [6.178, 2.186, 11.127], [4.93, 9.499, 11.342], [9.847, 5.099, 11.428], [2.48, 0.66, 11.558], [1.71, 0.561, 5.414], [4.268, 3.198, 9.738], [4.96, 6.015, 12.846], [3.375, 7.465, 6.372], [9.518, 6.581, 5.793], [7.093, 0.906, 11.66], [7.717, 8.217, 6.468], [4.506, 5.756, 9.668], [3.365, 7.484, 7.997], [2.111, 4.739, 6.517], [1.04, 3.001, 13.259], [8.258, 4.146, 8.979], [6.875, 0.624, 7.528], [3.033, 4.495, 7.813], [9.944, 7.774, 8.082], [4.016, 0.208, 11.899], [0.277, 4.052, 12.213], [5.924, 9.937, 6.98], [8.842, 2.826, 8.227], [1.339, 8.163, 10.178], [4.935, 7.755, 5.916], [0.576, 4.932, 7.016], [10.242, 9.147, 5.887], [9.99, 6.403, 10.367], [9.206, 0.188, 9.624], [5.781, 2.676, 9.629], [5.98, 1.523, 8.52], [8.914, 5.777, 12.564], [4.178, 7.363, 13.184], [2.041, 2.049, 12.204], [5.226, 8.572, 12.634], [1.67, 0.915, 8.744], [10.326, 1.927, 6.257], [8.086, 10.448, 8.373], [2.265, 4.665, 10.474], [2.184, 3.814, 14.05], [0.752, 0.343, 20.692], [0.88, 9.13, 16.711], [0.787, 4.21, 24.406], [4.616, 9.931, 18.814], [7.792, 5.654, 22.876], [7.889, 0.664, 20.794], [0.729, 5.964, 20.804], [9.71, 7.188, 20.189], [-0.418, 1.085, 18.286], [8.493, 0.983, 10.837], [6.035, 1.819, 22.4], [9.721, 1.768, 20.204], [0.781, 1.766, 24.343], [2.6, 0.173, 18.666], [2.536, 3.062, 23.982], [8.028, 5.332, 14.9], [6.037, 3.069, 23.986], [2.676, 6.021, 18.545], [4.29, 9.46, 24.402], [2.396, 1.63, 20.247], [9.534, 7.062, 22.385], [2.449, 6.953, 20.252], [8.183, 3.032, 19.85], [9.294, 5.929, 18.732], [9.138, 5.736, 16.682], [0.604, 9.822, 18.482], [6.04, 9.789, 22.589], [7.793, 9.466, 24.4], [7.536, 9.157, 17.787], [2.54, 4.533, 22.59], [3.99, 8.321, 19.965], [5.755, 7.228, 20.315], [9.537, 9.788, 22.578], [5.781, 3.653, 19.636], [2.535, 1.812, 22.394], [1.003, 8.21, 19.686], [4.29, 0.403, 22.88], [9.54, 8.315, 23.968], [0.788, 0.4, 22.867], [9.529, 1.816, 22.388], [0.818, 2.87, 20.285], [3.157, 2.951, 18.999], [7.823, 7.467, 16.895], [7.788, 1.774, 24.352], [4.29, 5.651, 22.879], [7.705, 6.203, 20.706], [2.542, 8.314, 23.972], [6.05, 7.067, 22.394], [2.544, 7.06, 22.39], [2.542, 9.785, 22.582], [4.284, 4.212, 24.41], [4.082, 4.446, 16.802], [9.21, 8.858, 18.993], [0.79, 7.018, 24.338], [4.407, 0.772, 20.666], [4.156, 4.623, 18.736], [7.49, 4.76, 19.181], [7.8, 7.023, 24.35], [6.039, 4.539, 22.596], [6.051, 0.851, 18.541], [7.788, 0.407, 22.874], [0.789, 5.646, 22.872], [6.316, 1.795, 20.235], [4.283, 1.769, 24.356], [9.98, 6.875, 15.051], [4.295, 7.019, 24.348], [7.789, 4.217, 24.407], [9.539, 4.533, 22.586], [4.212, 5.804, 20.757], [6.045, 8.316, 23.978], [9.536, 3.063, 23.978], [0.791, 9.46, 24.393], [5.785, 6.096, 15.934], [0.149, 2.04, 14.172], [3.799, 4.023, 12.32], [3.99, 7.679, 14.728], [5.859, 6.05, 18.684], [10.032, 9.607, 14.515], [1.954, 6.691, 16.121], [7.704, 4.394, 17.254], [5.391, 9.158, 17.141], [7.252, 7.283, 11.315], [1.996, 2.824, 16.594], [8.003, 10.301, 16.231], [6.191, 9.554, 14.794], [6.424, 8.899, 19.561], [0.135, 4.509, 16.545], [8.698, 2.289, 16.109]]}, "run_times": ["melt and quench of 2 cells with the learned potential PET-MAD, 64 runs (160 atoms): 3,698 to 8,943 s each on 4 vCPUs (AMD EPYC, Intel Xeon).", "r²SCAN relaxation, 128 runs (160 atoms): 133 to 767 s each on 16 vCPUs (AMD EPYC, Intel Xeon).", "HSE06 single point, 4 runs (160 atoms): 456 to 1,087 s each on 16 vCPUs (AMD EPYC, Intel Xeon)."]}